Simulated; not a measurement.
{"formula": "GeSb2Se4", "space_group": "R3m", "property": "Seebeck coefficient against doping and temperature", "of": {"carriers": "holes"}, "method": {"name": "Boltzmann equation at a constant relaxation time, on r²SCAN's bands with spin–orbit coupling and without rVV10", "program": "The DFT code and BoltzTraP2 26.3.1", "known_error": "In our tests on six undoped semimetals at 300 K, it had the wrong sign in four, and missed the measured coefficients by 9 to 177 μV/K. In later tests with the DFT code on ScAs and WSi₂, whose bands overlap by over 1 eV, it had the right signs, and missed their small coefficients by up to 7 μV/K. In our tests on 18 doped crystals with gaps under 1 eV in r²SCAN, it missed 76 measured coefficients by 24 μV/K in the median, and nine in ten by under 100."}, "notes": ["BoltzTraP2 interpolated the bands from 516 k-points that symmetry leaves distinct, and misses further points near the edges by about 1 meV.", "Each mass is that of one parabolic band with as many holes and the same conductivity or Seebeck coefficient. Those are of the holes alone, and count the undoped crystal's own among them.", "The values without an axis are for grains of all orientations side by side.", "While one sign of carrier conducts, the coefficient depends on how the relaxation time changes with energy, and not on its length. The second set of values has scattering in proportion to the density of states, which in doped crystals missed measurements by more, nearly always falling short, and sometimes had the wrong sign.", "The highest power factor is sought among the dopings of 10¹⁷ to 10²¹ per cm³ that give the coefficient the carriers' own sign, and leave the Fermi level within 0.5 eV of the gap.", "Doping only moves the Fermi level in the static crystal's bands, which is crude at 10²¹ per cm³. Phonon drag and polarons are left out, and whether the crystal can be so doped or so heated isn't calculated.", "The remaining notes are on the crystal's structure and ground state.", "With spin–orbit coupling a gap in r²SCAN+rVV10 is usually too narrow, so it needn't be nearer the real one than the gap without."], "caution": "Some of these results are doubtful; see the notes after them.", "values": {"net_doping_per_cm3": [1e+18, 1e+19, 1e+20, 1e+21], "seebeck_coefficient_microvolt_per_K": {"300 K": [61, 157, 75, 26], "600 K": [36, 78, 136, 51], "900 K": [-2, 17, 122, 73]}, "seebeck_coefficient_with_scattering_by_density_of_states_microvolt_per_K": {"300 K": [-43, 31, 12, 11], "600 K": [-20, -12, 25, 15], "900 K": [-13, -11, 10, 17]}, "seebeck_coefficient_by_axis_microvolt_per_K": {"a": {"300 K": [47, 151, 73, 22], "600 K": [21, 63, 131, 45], "900 K": [-10, 8, 113, 66]}, "c": {"300 K": [143, 185, 82, 38], "600 K": [121, 155, 154, 68], "900 K": [36, 59, 160, 94]}}, "conductivity_over_relaxation_time_1e18_per_ohm_m_s": {"300 K": [1.1, 1.9, 9.9, 41], "600 K": [3.1, 3.3, 8.5, 40], "900 K": [6.2, 6.3, 8.7, 38]}, "conductivity_over_relaxation_time_by_axis_1e18_per_ohm_m_s": {"a": {"300 K": [1.4, 2.3, 12, 47], "600 K": [4.0, 4.2, 10, 45], "900 K": [7.7, 7.8, 10, 43]}, "c": {"300 K": [0.48, 0.99, 5.9, 31], "600 K": [1.4, 1.6, 5.1, 31], "900 K": [3.2, 3.3, 5.3, 30]}}, "undoped_seebeck_coefficient_microvolt_per_K": {"300 K": 35, "600 K": 30, "900 K": -4}, "undoped_seebeck_coefficient_with_scattering_by_density_of_states_microvolt_per_K": {"300 K": -50, "600 K": -20, "900 K": -13}, "undoped_seebeck_coefficient_by_axis_microvolt_per_K": {"a": {"300 K": 21, "600 K": 16, "900 K": -12}, "c": {"300 K": 123, "600 K": 116, "900 K": 34}}, "undoped_conductivity_over_relaxation_time_1e18_per_ohm_m_s": {"300 K": 1.1, "600 K": 3.1, "900 K": 6.2}, "undoped_conductivity_over_relaxation_time_by_axis_1e18_per_ohm_m_s": {"a": {"300 K": 1.4, "600 K": 4.0, "900 K": 7.7}, "c": {"300 K": 0.45, "600 K": 1.3, "900 K": 3.2}}, "undoped_carriers_of_each_sign_per_cm3": {"300 K": 3e+18, "600 K": 1.5e+19, "900 K": 4.2e+19}, "fermi_level_below_the_valence_band_top_eV": {"300 K": [-0.02, 0.01, 0.11, 0.34], "600 K": [-0.04, -0.02, 0.08, 0.33], "900 K": [-0.05, -0.04, 0.04, 0.32]}, "conductivity_mass_in_electron_masses": {"300 K": [0.17, 0.18, 0.29, 0.68], "600 K": [0.27, 0.28, 0.35, 0.7], "900 K": [0.39, 0.39, 0.43, 0.74]}, "seebeck_mass_in_electron_masses": {"300 K": [0.48, 0.48, 0.56, 0.87], "600 K": [0.58, 0.59, 0.66, 0.86], "900 K": [0.69, 0.7, 0.73, 0.85]}, "highest_power_factor_over_relaxation_time_1e10_W_per_m_K2_s": {"300 K": 6.7, "600 K": 17, "900 K": 26}, "doping_at_that_power_factor_per_cm3": {"300 K": 3e+19, "600 K": 2e+20, "900 K": 4e+20}, "seebeck_coefficient_at_that_power_factor_microvolt_per_K": {"300 K": 124, "600 K": 109, "900 K": 113}, "gap_of_these_bands_eV": 0.03}, "structure": {"cell": {"a": 3.984, "c": 39.616}, "sites": [["Ge", "3a", 0, 0, 0], ["Sb", "3a", 0, 0, 0.1416], ["Sb", "3a", 0, 0, 0.5708], ["Se", "3a", 0, 0, 0.2777], ["Se", "3a", 0, 0, 0.4358], ["Se", "3a", 0, 0, 0.6987], ["Se", "3a", 0, 0, 0.8572]], "relaxed_in": "r²SCAN+rVV10", "starting_structure": "a calculated one, made by putting other elements into a structure from the Materials Project or the Crystallography Open Database and relaxing it with the learned potential PET-OMat"}, "ground_state": {"method": "r²SCAN+rVV10", "program": "dft", "energy_above_hull_meV_per_atom": 45, "magnetic_order": "none"}, "notes_on_the_results": {"notes": ["The undoped crystal's own electrons and holes change the coefficient by 10 μV/K or more up to 10¹⁹ per cm³ at 300 K, up to 10²⁰ at 600 K and up to 10²⁰ at 900 K, and the second set's often at heavier doping and lower temperature too. Those values, of which some even have their sign reversed, hang on the gap, and on giving electrons and holes the same relaxation time. r²SCAN usually makes a gap too narrow. HSE06 gives these bands a gap of 0.08 eV.", "The bands have a gap of 0.03 eV, against a gap of 0.27 eV without spin–orbit coupling. A narrow gap or an overlap can change much with the method, and these results with it.", "Within 0.3 eV of their top, the valence bands have maxima at a point near k = (0.02, 0.03, 1.49) (one valley, with one spin), at a point near k = (0, 0.09, 0.32) (6 valleys, with one spin, 0.01 eV lower) and at a point near k = (0, 0.1, 0.2) (6 valleys, with one spin, 0.14 eV lower). Here k is in the reciprocal axes of the conventional cell. Valleys with a barrier of under 15 meV between them count as one. Where the coupling parts the spins, a valley that is named for a point may lie beside it.", "The undoped values hang on the gap, and the coefficient above all on the assumption that electrons and holes have the same relaxation time. At 300 and 600 K the two sets disagree even in its sign, so the bands alone don't settle it.", "The remaining notes are on the crystal's structure and ground state.", "Another structure of this formula, one from OQMD in space group R-3m, lies 15 meV per atom below the crystal.", "In r²SCAN+rVV10, a gap as narrow as this crystal's is often half the real one, or less."]}, "run_times": {"this_property": ["r²SCAN single point, 2 runs (7 atoms): 9 s (64 k-points) and 15 s (256 k-points) on 4 vCPUs (AMD EPYC).", "r²SCAN single point with band energies, 6 runs (7 atoms, 128 k-points): from 12 s (bands at 15 k-points) to 25 s (bands at 89 k-points) on 4 vCPUs (AMD EPYC), summing to 1.7 min.", "r²SCAN+SOC single point with band energies, 4 runs (7 atoms, 121 k-points): from 17 s (bands at 30 k-points) to 82 s (bands at 245 k-points) on 16 vCPUs (AMD EPYC), summing to 2.9 min.", "BoltzTraP2, band interpolation and Boltzmann transport (7 atoms, 12 bands, 516 irreducible k-points): 18 s on 4 vCPUs (AMD EPYC).", "BoltzTraP2, band interpolation and search for valleys (7 atoms, 12 bands, 516 irreducible k-points): 15 s on 4 vCPUs (AMD EPYC).", "Together these used 56 vCPU-minutes."]}}